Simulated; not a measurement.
{"formula": "Rb2OsCl4F2", "space_group": "I4/mmm", "property": "band gap", "method": {"name": "HSE06, without phonons or spin–orbit coupling", "program": "dft", "known_error": "In our one test on a magnet of a 4d or 5d metal HSE06's gap was about 2 eV wider than the measured one, and in 44 magnetic insulators of 3d metals it missed by 0.7 eV on average."}, "notes": ["Whether the gap is direct is judged in the zone of the magnetic cell, which is twice as large as the crystal's primitive cell and folds its bands.", "Spin–orbit coupling, which is left out, may change this gap.", "The remaining notes are on the crystal's structure and ground state.", "The magnetic orders were compared without spin–orbit coupling, which is strong on Os, and can change which is lowest.", "r²SCAN+rVV10 can choose the wrong magnetic order, or give one to a crystal that really has none."], "caution": "The crystal's structure or ground state is in some doubt; see the notes after the results.", "structure": {"cell": {"a": 6.951, "c": 9.116}, "sites": [["Rb", "4d", 0, 0.5, 0.25], ["Os", "2a", 0, 0, 0], ["Cl", "8h", 0.2396, 0.2396, 0], ["F", "4e", 0, 0, 0.2094]], "relaxed_in": "r²SCAN+rVV10", "starting_structure": "a calculated one, made by putting other elements into a structure from the Materials Project or the Crystallography Open Database and relaxing it with the learned potential PET-OMat"}, "values": {"band_gap_eV": 2.17, "gap_type": "indirect", "least_direct_gap_eV": 2.21, "band_gap_with_spin_orbit_eV": null}, "ground_state": {"method": "r²SCAN+rVV10", "program": "dft", "energy_above_hull_meV_per_atom": 7, "band_gap_eV": 0.9, "band_gap_with_spin_orbit_eV": 0.64, "magnetic_order": "antiferromagnetic"}, "notes_on_the_results": {"notes": ["HSE06 with spin–orbit coupling isn't set up here for magnets. The change that the coupling makes in r²SCAN+rVV10 would leave a gap of 1.91 eV, but what it does to this partly filled shell there needn't hold in HSE06.", "The remaining notes are on the crystal's structure and ground state.", "By the formula's charges, its Os has four 5d electrons, and in an octahedron spin–orbit coupling usually leaves such an ion with no moment (J = 0). So the real crystal may well have no moments on Os, and no order of them. In our tests K₂OsBr₆ and Ba₂YIrO₆ kept their moments even with the coupling, though both are really non-magnetic (Warzanowski et al., doi:10.1103/PhysRevB.108.125120, 2023; and Hammerath et al., arXiv:1707.06027, 2017)."]}, "run_times": {"this_property": ["HSE06 single point with band energies (18 atoms, 3×3×3 k-mesh, bands at 5 k-points, spin-polarised): 30 s on 16 vCPUs (AMD EPYC)."]}}